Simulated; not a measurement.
{"series": "flake-C13* (flake-C13 is three fused rings of six bare carbon atoms, around one that they share, C13), on the clean faces of conductors", "what_changes": "the face", "about": "These values are gathered from the members' own records, and the series may have further members that aren't given here. A pair of members is compared in the methods that have both. The methods disagree on it if two put it in opposite orders, each by more than any stated margin, and it's otherwise too close to tell if one is within that margin. Signs are counted likewise. A percentage is null where the mean size is within the margin. Agreement between methods doesn't show that they're right.", "quantities": [{"quantity": "the energy of 13 CH4(g) → flake-C13* + 26 H2(g), in eV", "methods_and_checks": ["Plane-wave PAW DFT. rev-vdW-DF2 made the structures and vibrations, from starts that learned potentials proposed, and r²SCAN+rVV10, optB88-vdW and RPBE are single points on those structures. optB88-vdW is close kin to rev-vdW-DF2, so their agreement shows little, and RPBE has no dispersion, so it binds large fragments too weakly. A star marks what is adsorbed. Each fragment is alone in its cell on a clean face, where a film that grows is crowded and rough. Energies are electronic, with no zero-point energy unless they say so. Against 9 binding energies of H, O and small molecules on Ru, Rh and Ir, derived from measurements, the mean absolute error was 0.33 eV (29% of the mean size) in rev-vdW-DF2, 0.49 (43%) in r²SCAN+rVV10, 0.33 (29%) in optB88-vdW and 0.29 (25%) in RPBE. In rev-vdW-DF2, all of them were too strong. RPBE's error is mostly that of NH₃ and two alkanes, which it binds too weakly or not at all. In rev-vdW-DF2, 7 differences between them of over 0.2 eV (0.61 on average) were 25% off, and 100% had the right sign. So rev-vdW-DF2 missed our pass mark (0.2 eV and 25%, with differences under 50% off and 85% right in sign). Trends between faces are barely tested. No measured case had a halogen, a precursor or a large ligand, or was on Mo or a compound. No measured case had B, Si, P, a bare cluster or a C–C scission, and the error in an energy of formation grows with each atom."], "members": [{"member": "Ir(111)", "rev-vdW-DF2": 20.96, "r²SCAN+rVV10": 23.14, "optB88-vdW": 21.36, "RPBE": 25.42}, {"member": "Ir(211)", "rev-vdW-DF2": 20.28, "r²SCAN+rVV10": 22.41, "optB88-vdW": 20.55, "RPBE": 24.57}, {"member": "Mo(110)", "rev-vdW-DF2": 16.8, "r²SCAN+rVV10": 18.88, "optB88-vdW": 17.36, "RPBE": 21.14}, {"member": "Mo(321)", "rev-vdW-DF2": 16.98, "r²SCAN+rVV10": 19.01, "optB88-vdW": 17.38, "RPBE": 21.36}, {"member": "Rh(111)", "rev-vdW-DF2": 20.65, "r²SCAN+rVV10": 22.83, "optB88-vdW": 20.92, "RPBE": 25.1}, {"member": "Rh(211)", "rev-vdW-DF2": 20.0, "r²SCAN+rVV10": 22.15, "optB88-vdW": 20.38, "RPBE": 24.54}, {"member": "Ru(0001)", "rev-vdW-DF2": 19.7, "r²SCAN+rVV10": 22.0, "optB88-vdW": 20.16, "RPBE": 24.24}, {"member": "Ru(10-15)", "rev-vdW-DF2": 18.26, "r²SCAN+rVV10": 20.39, "optB88-vdW": 18.73, "RPBE": 22.81}], "agreement": {"margin": 0.05, "all methods but RPBE": {"on_each_member's_sign": {"agree": 8, "disagree": 0}, "on_each_pair's_order": {"agree": 27, "disagree": 0, "too_close_to_tell": 1}}, "all methods": {"on_each_member's_sign": {"agree": 8, "disagree": 0}, "on_each_pair's_order": {"agree": 26, "disagree": 0, "too_close_to_tell": 2}}, "r²SCAN+rVV10 against rev-vdW-DF2": {"on_each_member's_sign": {"agree": 8, "disagree": 0}, "on_each_pair's_order": {"agree": 28, "disagree": 0}, "mean_difference": 2.15, "mean_absolute_difference_as_percent_of_the_mean_size": 11.2, "mean_absolute_difference_in_changes_between_members_as_percent_of_their_mean_size": 4.8}, "optB88-vdW against rev-vdW-DF2": {"on_each_member's_sign": {"agree": 8, "disagree": 0}, "on_each_pair's_order": {"agree": 27, "disagree": 0, "too_close_to_tell": 1}, "mean_difference": 0.401, "mean_absolute_difference_as_percent_of_the_mean_size": 2.1, "mean_absolute_difference_in_changes_between_members_as_percent_of_their_mean_size": 6.1}, "RPBE against rev-vdW-DF2": {"on_each_member's_sign": {"agree": 8, "disagree": 0}, "on_each_pair's_order": {"agree": 27, "disagree": 0, "too_close_to_tell": 1}, "mean_difference": 4.44, "mean_absolute_difference_as_percent_of_the_mean_size": 23.1, "mean_absolute_difference_in_changes_between_members_as_percent_of_their_mean_size": 6.1}}}]}